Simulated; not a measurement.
{"formula": "Ca2Bi3", "space_group": "Immm", "property": "electric field gradients and quadrupole couplings", "method": {"name": "r²SCAN+rVV10", "program": "dft", "known_error": "In our tests on 74 crystals, 83 quadrupole couplings of various elements lay typically 10% from the measured ones, and within 25% four times in five, though small ones can be far off."}, "notes": ["The gradients are for atoms at rest. Vzz is the tensor's principal value of largest size. A coupling is the size of eQVzz/h, for the isotope's tabulated quadrupole moment Q (Stone, IAEA, INDC(NDS)-0833, 2021, and for Bi arXiv:2503.19488). A site's number counts its element's sites in the structure's order. The gradients are calculated with harder PAW data than usual, which can change the gradients at elements other than Bi by about a tenth.", "Spin–orbit coupling is left out, which can move the gradients at and beside Bi. In our tests it moved some heavy elements' by next to nothing, and Bi's in Bi₂Se₃ by over half."], "caution": "Some of these results are doubtful; see the notes after them.", "structure": {"cell": {"a": 4.352, "b": 8.044, "c": 9.088}, "sites": [["Ca", "4i", 0, 0, 0.2745], ["Bi", "2b", 0, 0.5, 0.5], ["Bi", "4g", 0, 0.2997, 0]], "relaxed_in": "r²SCAN+rVV10", "starting_structure": "a calculated one from the Alexandria database"}, "values": {"sites": {"Ca": {"Vzz_1e21_V_per_m2": 1.08, "asymmetry": 0.18, "isotope": "43Ca", "quadrupole_coupling_size_MHz": 1.06, "highest_NQR_line_MHz": 0.227}, "Bi1": {"Vzz_1e21_V_per_m2": -111, "asymmetry": 0.68, "Vzz_axis": "along c", "isotope": "209Bi", "quadrupole_coupling_size_MHz": 1135, "highest_NQR_line_MHz": 182}, "Bi2": {"Vzz_1e21_V_per_m2": -72.2, "asymmetry": 0.85, "Vzz_axis": "along c", "isotope": "209Bi", "quadrupole_coupling_size_MHz": 737, "highest_NQR_line_MHz": 115}}}, "ground_state": {"method": "r²SCAN+rVV10", "program": "dft", "energy_above_hull_meV_per_atom": 25, "magnetic_order": "none"}, "notes_on_the_results": {"notes": ["By Löwdin's projections, Bi1's p orbital along the axis of Vzz holds 1.51 electrons, and the two across it 0.96 each on average; Bi2's p orbital along the axis of Vzz holds 1.51 electrons, and the two across it 1.11 each on average. These counts move charge from anions to cations, so they compare only between sites with like neighbours, and to about 0.03 electron. In our tests such counts followed large changes of a gradient, but not always those of about 10%.", "At Ca, a coarser mesh of k-points may change the gradient by up to a quarter, or by 0.04 × 10²¹ V/m² where it is small.", "Where the asymmetry is near 1, Vzz's sign and axis say little.", "The remaining notes are on the crystal's structure and ground state.", "Another structure of this formula, one built by analogy in space group Pnna, lies 18 meV per atom below the crystal."]}, "run_times": {"this_property": ["r²SCAN+rVV10 single point with electric field gradients, 2 runs (5 atoms, 800 eV cutoff): 14 s (1,215 k-points) and 18 s (2,400 k-points) on 16 vCPUs (AMD EPYC).", "r²SCAN+rVV10 single point (5 atoms, 540 k-points): 37 s on 4 vCPUs (Intel Xeon).", "Together these used 11 vCPU-minutes."]}}